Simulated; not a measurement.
{"formula": "Na2YGaCl6", "space_group": "R3", "property": "refractive index and optical absorption", "method": {"name": "r²SCAN+rVV10 by independent particles, moved to HSE06's gap, without excitons, local fields, phonons or spin–orbit coupling", "program": "dft", "known_error": "In our tests on 54 crystals with direct gaps over 1.2 eV, it missed the refractive index measured below the gap by 3% on average, while Abbe numbers were about a quarter too high, and absorption near the edge was often only half the measured."}, "notes": ["The onsets rest on HSE06's gap, which is too narrow in such halides, and leave out excitons, which lower a real edge and so take back part of that error. In our tests on five, that gap lay from 1.5 eV under the measured edge of absorption to 0.3 above it.", "Coordinates of k are in the reciprocal axes of the conventional cell.", "The remaining notes are on the crystal's structure and ground state.", "The gap of a halide in r²SCAN+rVV10 is typically 25 to 35% too narrow, by our tests."], "values": {"refractive_index_at_long_wavelengths": 1.77, "electronic_permittivity": 3.13, "refractive_index_at_589_nm": 1.81, "refractive_index_at_589_nm_by_polarisation": {"across c": 1.81, "along c": 1.8}, "birefringence_at_long_wavelengths": 0.011, "birefringence_at_589_nm": 0.01, "abbe_number": 26, "onset_of_direct_absorption_at_1_per_μm_eV": 4.97, "onset_above_band_gap_eV": 0.11, "onset_of_direct_absorption_at_10_per_μm_eV": 4.98, "direct_absorption_at_589_nm_per_μm": 0, "efficiency_of_an_ideal_solar_cell_0.5_μm_thick_by_direct_absorption_percent": 0.0}, "structure": {"cell": {"a": 6.984, "c": 18.96}, "sites": [["Na", "3a", 0, 0, 0], ["Na", "3a", 0, 0, 0.4865], ["Y", "3a", 0, 0, 0.6825], ["Ga", "3a", 0, 0, 0.1988], ["Cl", "9b", 0.0026, 0.3503, 0.4198], ["Cl", "9b", 0.0299, 0.7231, 0.5926]], "relaxed_in": "r²SCAN+rVV10", "starting_structure": "a calculated one from the Alexandria database"}, "ground_state": {"method": "r²SCAN+rVV10", "program": "dft", "energy_above_hull_meV_per_atom": 65, "magnetic_order": "none"}, "notes_on_the_results": {"notes": ["Every transition is moved up by 0.70 eV, which makes the least direct gap 4.97 eV, as in HSE06. The band gap in HSE06 is 4.86 eV, and without phonons nothing is absorbed between the two.", "The transition across r²SCAN+rVV10's least direct gap, at a point near k = (0.5, −0.06, 0.4), is allowed: its Kane energy 2|p|²/m is 1.23 eV, as a mean over polarisations (0.60 across c and 2.5 along c).", "Up to 12 eV, the mean ε₂, smoothed by 0.1 eV, has 5 peaks, of which the lowest in energy and the most prominent are 4.1 at 5.2 eV, 2.1 at 6.3 eV, 4.2 at 7.6 eV and 2.9 at 9.2 eV."]}, "run_times": {"this_property": ["HSE06 single point with band energies (10 atoms, 25 k-points, bands at 5 k-points): 31 s on 16 vCPUs (Intel Xeon).", "r²SCAN+rVV10 single point with independent-particle optics (10 atoms, 4×4×4 k-mesh, 96 bands, k·p interpolation between the k-points): 51 s on 4 vCPUs (Intel Xeon).", "r²SCAN+rVV10 single point with independent-particle optics (10 atoms, 4×4×4 k-mesh, 1 k-point for the optics, 30 empty bands): 59 s on 4 vCPUs (Intel Xeon).", "Together these used 16 vCPU-minutes."]}}